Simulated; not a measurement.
{"property": "capture of carriers at a defect's level", "host": "monoclinic HfO₂", "formula": "HfO2", "space_group": "P2_1/c", "defect": "Sn on a site of Hf next to a vacancy of O", "symbol": "Sn_Hf–v_O", "level": "(+2/+1)", "lies_on": "site 2 of O's 2 kinds (3 Hf at a mean 2.08 Å in the crystal)", "method": "Every value is calculated by DFT, and not measured, in our plane-wave PAW DFT code. Each is under its method's name: the screened hybrid HSE06; DD-r²SCAN, which is r²SCAN with a share of 1/ε∞ = 0.22 of unscreened exact exchange; the middle-range hybrid HISS; or plain r²SCAN, whose gap is too narrow. The cell has 144 sites, on r²SCAN's lattice, with one mean-value k-point and smooth cutoffs centred on 510 eV (HSE06 and HISS) and 540 eV (DD-r²SCAN and r²SCAN). Each charge's start came from a search of many sites, shapes and spins in r²SCAN and HSE06, on an earlier build. HSE06 relaxed those starts. To find two states that a downhill path joins, one charge's structure is then given the other charge and relaxed. Each method relaxed both states at those spins, and followed each along the line through the minima, with closed shells kept unpolarised. Lower electronic states were searched for at both minima's structures, and not at the other points. The points take a looser SCF tolerance than the default, which moved a test's energy by under 0.2 meV. Where the carrier leaves its orbital on the defect, the difference of the two curves is extended as a straight line. Levels have Kumagai and Oba's correction (Phys. Rev. B 89, 195205), and count from that method's own band edges. The ions beyond the cell are added, as a second vibration that a point charge displaces, to the relaxation energies, Huang–Rhys factors, light, barriers and cross-sections. Cross-sections follow Alkauskas, Yan and Van de Walle (Phys. Rev. B 90, 075202), on each method's anharmonic curves. All take HSE06's electron–phonon coupling with the bands within 26 meV of the edge, uncorrected for the cell's charge, and a point charge's Sommerfeld factor at HSE06's harmonic mean mass. That analysis is by our own code. There is no spin–orbit coupling, dispersion term, vibrational entropy or narrowing of the gap by vibrations.", "lab_check": {"result": "This kind missed most of the marks that were set before it was compared with measurements. Only its levels passed. The figures are HSE06's, mostly for Si, Ge and GaN, and no gate oxide or silicon nitride was checked.", "levels": "Passed in HSE06 and DD-r²SCAN, and missed in the other two. 55 of 57 were found, and missed by 0.13 eV on average (10% of the gap), and by up to 0.67. DD-r²SCAN's missed by 0.13, HISS's by 0.18 and r²SCAN's by 0.28. Differences within a host missed by 0.14 eV, which is 90% of their mean size, though those over 0.2 eV had the right sign in 93% of pairs. The only three in oxides (Ga₂O₃ and ZnO) were all about 0.4 eV too shallow (34 to 71% of their depth). HSE06's gaps of GaN and AlN are 8% too narrow, and the other hybrids' 5 to 16% too wide. Oxides' gaps may be further off.", "relaxation_energies": "Missed. 20 were too large by 0.17 eV on average (53% of the measured mean), as an offset and not a factor, and the other hybrids' were larger still. In GaN about 0.07 eV of that comes from how the measured ones are defined. Changes within a host were good to 28%, and those over 0.1 eV had the right sign in 96% of pairs. Ten phonon energies were 37% too low, largely as they leave out the ions beyond the cell.", "light": "Missed. All 16 energies were too low, by 0.45 eV on average (17%; DD-r²SCAN's missed by 12% and HISS's by 11%) and by up to 1.3 in ZnO, though changes over 0.2 eV within a host all had the right sign. Ten widths in GaN were within 11% on average, but their order was unreliable.", "cross_sections": "Missed badly. 30 of 44 got a value. The 16 that release under three times their relaxation energy were off by a median factor of 10, and by up to 10⁵. The other 14 were off by a median factor of about 6,000, and by up to 10¹⁰ or more, nearly all too low, as were all 7 at attractive centres.", "barriers": "Missed. The cross-sections' own had a value for only 11, which missed by 0.02 eV on average, or as much as their size. Of the 16 classical barriers on the curves, 8 were under 0.1 eV, and the rest were 0.12 to 2.3 eV. So a high barrier or a small cross-section here doesn't show that the real capture is slow."}, "known_error": "A random sample, of 69 levels of 25 defects, was repeated in HSE06 in a cell about twice as large, at one k-point. In gaps over 2 eV the levels moved by 0.3% of the gap on average, the relaxation energies by 1.5% of their mean and the barriers by 5% of theirs. In narrower gaps those were 1.3%, 7% and 27%, the last mostly in a few cases. Cross-sections typically moved under twofold, but at worst by over 10⁵ (in Ge). By the later, fuller set of those repeats, about one in nine distances between the minima, and one in seven Huang–Rhys factors, moved by 10% or more. Searching 26 crossings in all coordinates changed their barriers by about 20% of their mean, and lowered 5 by over 0.1 eV. In a small cell, VASP's HSE06 repeated 172 sums of the two relaxation energies to 0.3% of their mean in the wider gaps, and to 0.5% in the narrower. In one more it ended in another electronic state, and was 55% higher. A barrier that rests on an extended curve is rough. Searching 61 defects again, with three times the random moves, found a lower state at 7 of their 183 stable charges (4%).", "definitions": "Q is the mass-weighted distance along the straight line from the higher charge's minimum (x = 0) to the lower's (x = 1). A charge's relaxation energy is its energy at the other's structure above its own minimum. Its phonon energy is from the cell's curvature along Q about that minimum, and its Huang–Rhys factor counts the phonons in its relaxation. A barrier on the curves is the least classical energy at which the two states meet, with the carrier at its band's edge. Tunnelling or a crossing off the line can make a real activation energy far lower, and a repulsive centre's field adds to it. Marcus's is (released − λ)²/4λ, for the mean relaxation energy λ, where the two are within twofold. A capture is inverted if it releases more than the final charge's relaxation energy. Light's energies are vertical ones, between the level and that band's edge. They're given where they lie in the gap and both charges keep the carrier on the defect, and don't show that it glows. A width is at half height, for a Gaussian. It takes one vibration along the line for all those in the cell, and so is narrower than they would give wherever soft and stiff ones both take part. A cross-section is for direct capture by many phonons alone, into one final structure, and is the coefficient over √(3kT/m), with the density-of-states mass. It leaves out capture through excited or hydrogen-like states, other vibrations, Auger capture and light, so a real one can be far larger. The carrier is taken to be in its band, though many oxides trap holes by themselves. A host's atom between the sites, with an empty site beside it, has sometimes just swung aside by about 1 Å, with its bonds whole. A small v is a vacancy.", "notes_with_values_in_HSE06_unless_they_name_another_method": ["In this host HSE06 traps a hole with no defect, about 0.11 eV from its band's edge. So a defect binds one only by as much as its level is deeper than that.", "Some of these results are doubtful; see the notes after them."], "band_gap_eV": {"HSE06": 5.72, "DD-r²SCAN": 6.58, "HISS": 6.58, "r²SCAN": 4.59}, "level_above_valence_band_eV": {"HSE06": 3.42, "DD-r²SCAN": 3.85, "HISS": 4.1, "r²SCAN": 2.57}, "distance_between_the_minima_u½Å": {"HSE06": 3.96, "DD-r²SCAN": 4.01, "HISS": 4.03, "r²SCAN": 3.94}, "longest_move_of_an_atom_Å": {"HSE06": 0.43, "DD-r²SCAN": 0.45, "HISS": 0.46, "r²SCAN": 0.41}, "part_of_each_relaxation_energy_from_ions_beyond_the_cell_eV": 0.28, "states": [{"charge": 2, "net_spin_μB": 0, "structure_in_HSE06": "One Sn lies on a 7-fold site of Hf, with 6 O at 2.01 to 2.14 Å. A 3-fold site of O is empty, 2.26 Å from the Sn.", "relaxation_energy_eV": {"HSE06": 1.62, "DD-r²SCAN": 1.69, "HISS": 1.78, "r²SCAN": 1.5}, "phonon_energy_meV": {"HSE06": 28, "DD-r²SCAN": 28, "HISS": 29, "r²SCAN": 27}, "Huang_Rhys_factor": {"HSE06": 52.0, "DD-r²SCAN": 53.0, "HISS": 55.0, "r²SCAN": 49.0}}, {"charge": 1, "net_spin_μB": 1, "structure_in_HSE06": "One Sn lies on a 7-fold site of Hf, with 6 O at 2.04 to 2.40 Å. A 3-fold site of O is empty, 2.09 Å from the Sn.", "relaxation_energy_eV": {"HSE06": 1.51, "DD-r²SCAN": 1.58, "HISS": 1.62, "r²SCAN": 1.42}, "phonon_energy_meV": {"HSE06": 28, "DD-r²SCAN": 29, "HISS": 29, "r²SCAN": 27}, "Huang_Rhys_factor": {"HSE06": 47.0, "DD-r²SCAN": 49.0, "HISS": 49.0, "r²SCAN": 46.0}}], "electron_capture": {"reaction": "Sn_Hf–v_O(+2) + e⁻ → Sn_Hf–v_O(+1)", "centre": "attractive", "energy_released_eV": {"HSE06": 2.3, "DD-r²SCAN": 2.73, "HISS": 2.47, "r²SCAN": 2.02}, "barrier_rests_on_an_extended_curve_in": "DD-r²SCAN", "Marcus's_barrier_eV": {"HSE06": 0.09, "DD-r²SCAN": 0.18, "HISS": 0.09, "r²SCAN": 0.05}, "emitted_light_eV": {"HSE06": 0.79, "DD-r²SCAN": 1.15, "HISS": 0.85, "r²SCAN": 0.59}, "its_width_at_0_K_eV": {"HSE06": 0.49, "DD-r²SCAN": 0.5, "HISS": 0.49}, "absorbed_light_that_frees_the_carrier_eV": {"HSE06": 3.92, "DD-r²SCAN": 4.42, "HISS": 4.26, "r²SCAN": 3.52}, "doubts_on_the_cross_section": "A value over 2.7e-14 cm² passes what s-wave scattering allows at 300 K, so it only shows that the capture is very fast.", "direct_multiphonon_cross_section_at_300_K_cm²": {"HSE06": 2.4e-14, "DD-r²SCAN": 2.4e-16, "HISS": 1.1e-14, "r²SCAN": 1.5e-13}, "its_range_among_the_hybrids_in_decades": 2.0, "in_HSE06": {"coupling_eV_per_u½Å": 0.046, "coupling_taken_at": "Sn_Hf–v_O(+1)", "Sommerfeld_factor_at_300_K": 21.0, "coefficient_at_300_K_cm³_per_s": 2.2e-07, "cross_section_cm²": {"150 K": 1.9e-14, "450 K": 3.5e-14}, "its_activation_energy_near_300_K_eV": 0.02}}, "hole_capture": {"reaction": "Sn_Hf–v_O(+1) + h⁺ → Sn_Hf–v_O(+2)", "centre": "repulsive", "energy_released_eV": {"HSE06": 3.42, "DD-r²SCAN": 3.85, "HISS": 4.1, "r²SCAN": 2.57}, "Marcus's_barrier_eV": {"HSE06": 0.55, "DD-r²SCAN": 0.75, "HISS": 0.84, "r²SCAN": 0.21}, "emitted_light_eV": {"HSE06": 1.8, "DD-r²SCAN": 2.16, "HISS": 2.32, "r²SCAN": 1.07}, "its_width_at_0_K_eV": {"HSE06": 0.55, "DD-r²SCAN": 0.56, "HISS": 0.58, "r²SCAN": 0.53}, "absorbed_light_that_frees_the_carrier_eV": {"HSE06": 4.93, "DD-r²SCAN": 5.43, "HISS": 5.73, "r²SCAN": 3.99}, "doubts_on_the_cross_section": "The coupling along the line is very weak, as it is where symmetry forbids it, so other vibrations, or a band just past the edge, may carry the capture.", "direct_multiphonon_cross_section_at_300_K_cm²": {"HSE06": "under 1e-24", "DD-r²SCAN": "under 1e-24", "HISS": "under 1e-24", "r²SCAN": 1.3e-21}, "in_HSE06": {"coupling_eV_per_u½Å": 0.003, "coupling_taken_at": "Sn_Hf–v_O(+2)", "Sommerfeld_factor_at_300_K": 0.0014}}, "agreement_between_methods": {"the_level_lies": {"in the gap's upper half": "HSE06, DD-r²SCAN, HISS and r²SCAN"}, "the_lower_barrier_on_the_curves_is": {"the electron's": "HSE06, DD-r²SCAN, HISS and r²SCAN"}, "the_electron's_capture_is": {"inverted": "HSE06, DD-r²SCAN, HISS and r²SCAN"}, "the_hole's_capture_is": {"inverted": "HSE06, DD-r²SCAN, HISS and r²SCAN"}, "range_of_λ_among_the_hybrids_as_percent_of_its_mean": 9}, "atoms_in_HSE06": {"orbital_that_takes_the_carrier": "By Löwdin's projections at x = 0.5 and one k-point, which can make like atoms differ, it has 35% on Sn1 (mostly s), 14% on Hf1 (mostly d), 9% on Hf2 (mostly d), 8% on O5 (mostly p), 6% on O1 (mostly p) and 6% on O3 (mostly p), and 2% on the half of the atoms that is furthest from the defect.", "bonds_and_near_distances_that_change_most_Å_from_+2_to_+1": ["O5–Sn1 2.113 → 2.397", "Hf4–O5 2.430 → 2.159", "Hf1–Sn1 4.336 → 4.089", "Hf2–Sn1 3.786 → 3.595", "Hf3–O5 2.366 → 2.233", "O2–Sn1 2.052 → 2.159", "O3–Sn1 2.064 → 2.129", "O4–Sn1 2.068 → 2.127", "Hf2–Hf1 3.610 → 3.581"], "shortest_distances_between_a_vacancy's_neighbours_Å": ["Hf–Hf 3.61 → 3.58 (3.31 in the perfect crystal)", "Hf–Sn 3.79 → 3.59 (3.41 in the perfect crystal)", "Hf–Sn 4.34 → 4.09 (3.91 in the perfect crystal)"], "columns": "atom | place at x = 0, in Å from the defect's middle | move to x = 1, in Å | moments at x = 0 and 1, in μB | Bader charges likewise", "nearest_atoms": ["Sn1 | -0.64 -0.84 0.40 | 0.14 0.11 -0.06 | 0.00 0.36 | 2.58 2.04", "O1 | 1.21 -1.63 0.48 | 0.04 -0.13 0.12 | 0.00 0.07 | -1.34 -1.34", "O2 | -1.62 -2.24 1.54 | 0.04 0.04 -0.04 | 0.00 0.00 | -1.39 -1.39", "O3 | 0.29 0.16 1.95 | -0.01 -0.10 0.21 | 0.00 0.07 | -1.35 -1.35", "O4 | -1.25 -2.15 -1.08 | 0.04 0.03 -0.03 | 0.00 0.03 | -1.38 -1.38", "O5 | -1.26 0.41 -1.18 | -0.37 0.04 -0.22 | 0.00 0.11 | -1.39 -1.39", "O6 | -2.14 0.40 1.29 | 0.03 0.04 -0.01 | 0.00 0.03 | -1.39 -1.39", "Hf1 | 2.58 2.02 -0.09 | -0.06 -0.04 -0.01 | 0.00 0.08 | 2.72 2.70", "Hf2 | -0.12 1.59 -2.45 | -0.06 -0.05 0.03 | 0.00 0.08 | 2.75 2.72", "O7 | 1.60 2.50 -1.88 | -0.03 0.00 -0.02 | 0.00 0.01 | -1.38 -1.39", "O8 | 1.16 3.28 0.62 | -0.01 0.01 0.01 | 0.00 0.01 | -1.36 -1.37", "O9 | 1.07 0.02 -2.97 | -0.03 -0.02 0.00 | 0.00 0.01 | -1.37 -1.38", "Hf3 | -2.73 1.93 -0.12 | -0.01 -0.01 -0.01 | 0.00 0.01 | 2.77 2.78", "Hf4 | -2.31 -1.13 -2.75 | -0.01 0.03 0.00 | 0.00 0.01 | 2.77 2.77"]}, "curves_in_HSE06": {"columns": "x | Q in u½Å | the cell's energy in eV above its own minimum, of Sn_Hf–v_O(+2) | of Sn_Hf–v_O(+1). Brackets mark a point that the curve leaves out, as one charge's electrons are changing their state there or before it, and a dash one that wasn't obtained.", "points": ["-1.32 | -5.23 | 2.597 | –", "-0.97 | -3.84 | 1.399 | –", "-0.64 | -2.53 | 0.603 | (2.656)", "-0.32 | -1.25 | 0.146 | 1.906", "0.00 | 0.00 | 0.000 | 1.222", "0.25 | 0.99 | 0.089 | 0.737", "0.50 | 1.98 | 0.348 | 0.345", "0.75 | 2.97 | 0.768 | 0.090", "1.00 | 3.96 | 1.337 | 0.000", "1.31 | 5.20 | 2.249 | 0.149", "1.63 | 6.45 | 3.355 | 0.603", "1.96 | 7.74 | 4.680 | 1.398", "2.31 | 9.12 | (6.234) | 2.591"]}, "host_crystal": {"primitive_cell_Å": ["5.1136 0.0000 -0.0068", "0.0000 5.1816 0.0000", "-0.8647 0.0000 5.2237"], "supercell_matrix": [[-1, 2, -1], [1, 2, 1], [2, -1, -1]], "nearest_image_Å": 12.4, "means_over_directions_in_r²SCAN": {"optical_permittivity": 4.55, "static_permittivity": 17.6, "mean_longitudinal_optical_phonon_meV": 83}, "masses_of_one_band_and_valley_in_HSE06": {"electron": {"density_of_states": 1.6, "harmonic_mean": 1.3}, "hole": {"density_of_states": 3.1, "harmonic_mean": 2.7}}}, "notes_on_the_results": {"notes_with_values_in_HSE06_unless_they_name_another_method": ["This Sn_Hf–v_O(+1) lies 0.11 eV above the lowest that was found at that charge, and so is metastable. The level between the two charges' lowest states is at 3.32 eV from the valence band's edge.", "Sn_Hf–v_O(+1) is never the lowest charge (a negative U), by at least 0.28 eV: +2 and 0 are equal at 3.04 eV from the valence band's edge."]}, "run_times": ["HSE06 relaxation and search for lower electronic states in our DFT code, 4 runs (143 atoms): 27 to 34 s each on one H200.", "HSE06 in our DFT code: both charges' relaxations, the points of both curves, and the searches for lower electronic states (143 atoms): 206 s on one H200.", "HSE06 relaxation of the perfect supercell, and band edges in the primitive cell, in our DFT code (144 atoms): 19 s on one H200.", "HSE06 electron–phonon couplings with the band edges in our DFT code (143 atoms): 138 s on one H200.", "DD-r²SCAN in our DFT code: both charges' relaxations, the points of both curves, and the searches for lower electronic states (143 atoms): 257 s on one H200.", "DD-r²SCAN relaxation of the perfect supercell, and band edges in the primitive cell, in our DFT code (144 atoms): 17 s on one H200.", "HISS in our DFT code: both charges' relaxations, the points of both curves, and the searches for lower electronic states (143 atoms): 296 s on one H200.", "HISS relaxation of the perfect supercell, and band edges in the primitive cell, in our DFT code (144 atoms): 49 s on one H200.", "r²SCAN in our DFT code: both charges' relaxations, the points of both curves, and the searches for lower electronic states (143 atoms): 964 s on 32 vCPUs (AMD EPYC).", "r²SCAN relaxation of the perfect supercell, and band edges in the primitive cell, in our DFT code (144 atoms): 20 s on 32 vCPUs (AMD EPYC)."]}